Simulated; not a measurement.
{"material": "amorphous As₃₇Ge₂₄Se₃₉", "nominal_atomic_percent": {"As": 37.0, "Ge": 24.0, "Se": 39.0}, "how_its_cells_were_made": "A learned potential (a NEP) cooled 6 melts of about 99 atoms (starting temperature 1200 K) at 0.7 K/ps, under 0.3 GPa, and another, PET-MAD, annealed them. VASP, in r²SCAN+rVV10 without spin, then relaxed each glass's atoms and volume at 0 K. The melts were cooled under a load, which was chosen to bring six trial glasses near their measured densities. So fast a quench leaves more disorder than a real glass has, and the composition may really crystallise or unmix.", "cell": "Number 6 of 6. One cell's values scatter about the glass's.", "atoms_in_the_cell": {"As": 36, "Ge": 24, "Se": 38}, "structure": {"method": "A learned potential's quench, last relaxed in r²SCAN+rVV10 by our DFT code.", "cubic_cell_side_angstrom": 13.883, "positions_angstrom": {"As": [[13.4, 12.9, 8.43], [8.44, 0.85, 7.87], [11.08, 13.38, 5.3], [8.59, 5.83, 10.76], [7.01, 11.46, 4.09], [12.24, 9.66, 6.35], [8.23, 1.04, 0.77], [9.37, 4.35, 2.94], [3.18, 6.04, 0.07], [0.44, 11.06, 1.46], [1.69, 4.27, 7.23], [5.02, 6.33, 10.91], [0.65, 10.75, 12.89], [3.77, 4.52, 12.09], [1.82, 5.35, 10.74], [12.46, 2.26, 4.13], [8.98, 0.24, 2.97], [0.81, 4.87, 5.03], [1.58, 7.17, 12.46], [12.38, 11.73, 12.11], [3.56, 11.24, 4.45], [11.49, 0.32, 2.97], [5.42, 9.61, 4.65], [10.8, 1.91, 5.94], [1.76, 7.27, 4.93], [5.28, 12.88, 5.19], [11.86, 4.28, 2.82], [5.95, 0.93, 1.82], [4.75, 9.57, 12.93], [11.15, 9.88, 13.27], [6.93, 6.48, 12.5], [6.42, 13.81, 8.86], [4.73, 1.85, 7.29], [5.35, 10.07, 8.71], [9.02, 3.38, 0.68], [3.45, 8.27, 11.29]], "Ge": [[6.23, 11.92, 7.29], [11.53, 3.15, 0.68], [12.11, 6.73, 9.25], [10.43, 6.4, 12.34], [13.6, 4.13, 11.3], [3.74, 9.71, 1.31], [2.6, 2.6, 1.61], [10.35, 0.63, 9.55], [5.28, 6.45, 5.64], [8.78, 6.74, 6.88], [12.08, 10.0, 1.69], [4.06, 4.13, 6.47], [6.59, 4.11, 13.52], [13.66, 7.66, 6.34], [13.13, 1.37, 13.87], [13.46, 12.92, 5.97], [4.01, 11.69, 11.94], [10.94, 8.85, 4.41], [7.97, 3.14, 8.59], [9.03, 2.3, 4.26], [1.35, 1.85, 7.2], [5.75, 3.0, 3.06], [7.29, 12.54, 10.72], [7.74, 8.51, 0.31]], "Se": [[1.48, 4.59, 1.01], [6.86, 2.94, 5.13], [5.58, 3.64, 8.73], [3.49, 2.76, 3.82], [5.84, 13.07, 12.57], [12.49, 5.66, 5.78], [8.94, 7.53, 4.62], [2.0, 12.75, 12.64], [12.33, 5.05, 13.22], [11.06, 12.41, 8.41], [11.97, 13.14, 0.14], [0.8, 1.05, 1.8], [0.06, 10.78, 5.02], [10.31, 10.76, 3.11], [1.5, 0.33, 5.33], [3.98, 11.92, 2.15], [4.34, 1.81, 0.16], [8.61, 3.43, 10.89], [5.08, 8.28, 2.7], [7.18, 10.15, 10.26], [3.31, 7.53, 6.72], [11.92, 7.94, 11.3], [3.67, 11.6, 9.6], [0.36, 7.59, 8.65], [10.35, 8.01, 8.17], [6.61, 7.08, 7.68], [8.26, 11.3, 6.17], [12.07, 4.35, 9.43], [13.17, 1.43, 8.29], [9.44, 4.46, 7.18], [6.07, 5.03, 1.86], [2.97, 1.27, 8.82], [9.72, 7.02, 0.6], [0.09, 1.79, 11.68], [8.89, 10.57, 13.39], [9.26, 13.53, 11.49], [12.43, 7.89, 2.8], [1.56, 8.94, 1.85]]}}, "density": {"method": "The volume that VASP's r²SCAN+rVV10 gave after the learned potential's quench.", "known_error": "It was about 4% under the measured density in 32 chalcogenide glasses and films.", "g_per_cm3": 4.62}, "thermal_conductivity": {"method": "Calculated by the harmonic theory of Allen and Feldman, in r²SCAN+rVV10 without spin, by our plane-wave PAW DFT code. That relaxed the cell's atoms again at its volume, to 0.003 eV/Å, and found its force constants by perturbation theory, at 300 eV and Γ. They were interpolated to 4×4×4 wavevectors, with the long-ranged forces of the Born charges. A mode's diffusivity sums its couplings to the others by the heat flux, and we gave that sum's delta function a Gaussian's standard deviation of 0.45 meV, which is four spacings of the lower half of the modes. The modes have Bose–Einstein statistics, and the structure is frozen at every temperature. Anharmonicity, the long free paths of sound waves, any electrons' heat and a film's interfaces are left out.", "known_error": "It usually reads low, and it failed its check on changes. For about 35 chalcogenide glasses and films at room temperature, it gave a median of about 0.75 of the measured value, and 0.6 to 1.15 for eight in ten. Most bulk selenides read about 0.7, as did Ge₂Sb₂Te₅, the best-measured film, while one laboratory's films and two Te-rich glasses mostly read high. It followed the changes among bulk Ge–Ga–Se glasses, but among like tellurides it did worse than assuming none. Other temperatures are unchecked, and many such glasses soften or crystallise below 600 K.", "at_300_k_w_per_m_k": 0.179, "along_x_y_and_z_at_300_k_w_per_m_k": [0.222, 0.15, 0.165], "by_temperature_w_per_m_k": {"100 K": 0.159, "150 K": 0.17, "200 K": 0.175, "250 K": 0.177, "300 K": 0.179, "400 K": 0.18, "500 K": 0.181, "600 K": 0.181}}, "dielectric_response": {"method": "Perturbation theory in r²SCAN+rVV10 by our DFT code, on one shifted k-point, with the ions' part from the harmonic modes at Γ. One soft mode can dominate that part in a cell.", "known_error": "These weren't checked against measurements, and defect levels in a quenched cell's gap can inflate them. In 99 chalcogenide cells the electronic constant was a median 6% above that of a method in VASP, and the static one 9%.", "electronic_dielectric_constant": 9.51, "static_dielectric_constant": 12.9, "mean_born_charges_e": {"As": 0.19, "Ge": 2.17, "Se": -1.55}}, "run_times": ["r²SCAN+rVV10 relaxation, perturbation theory with a field and Allen–Feldman sums in our DFT code (98 atoms): 851 s on 16 vCPUs (AMD EPYC)."]}